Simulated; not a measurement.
{"property": "segregation of a dopant, solute or vacancy to a planar fault", "host": "Al", "host_structure": "fcc", "fault": "intrinsic stacking fault on (1 1 1)", "guest": "Ge on a site of Al", "series": ["Guests on sites of Al at the intrinsic stacking fault on (1 1 1) in fcc Al"], "definition": "A segregation energy is that of the cell with the guest at a site, less that with it at the reference, 12.7 Å from the fault's middle. A negative one means that the fault binds the guest.", "method": "r²SCAN in VASP 6.6.1, with plane waves and PAW, in a fixed periodic cell of 132 sites, in which the faults lie 25 Å apart and the guest 9.8 Å from its images. The learned potential PET-MAD, which knows no charge, relaxed 15 starts, with the guest or its neighbours pushed off each site. r²SCAN relaxed every atom, from each ideal site, with no shake to break a start's symmetry. It took the PAW files Al and Ge_d, and our own optimiser moved the atoms. Any Bader charges are critic2's, on VASP's grid, and any moments are within the PAW spheres. The plane waves had a cutoff of 390 eV, with Gaussian smearing of 0.2 eV, and energies are taken to zero width. It was relaxed on 4×4×1 k-points, and its energy is on 10×10×3. Each final structure was run with and without spin, on the coarser mesh, and the lower state kept. PBEsol and RPBE repeated the main sites as single points on r²SCAN's structures, at 390 and 390 eV. The structures were scaled by 1.007 for PBEsol and 1.018 for RPBE, which brings the pure host to that functional's own volume. There is no spin–orbit coupling, and no vibration or temperature. Neighbours are listed out to 3.44 Å, or to 1.22 times the nearest one's distance if that is more. The clean fault's and the perfect crystal's values are from smaller cells, with their own meshes and cutoffs.", "known_errors": "No segregation energy has been checked directly. The changes that they imply in an intrinsic fault's energy missed their check against four measured alloys of Cu and Ag, with 5 to 10% of solute: all fell, as measured, but the median error was 75% (8 mJ/m²), and the three of Cu fell too far. Wider or longer cells, or denser k-meshes, moved the energies of ten substitutional solutes in nonmagnetic elemental metals by 0.005 eV (5%) on average, and at most by 0.02. Larger cells weren't tried in compounds. A search with three times the starts and no symmetry changed one of 13 cases drawn at random, none of them an interstitial, by over 0.01 eV. That was Ni in TiN, by 0.06, which can leave its site in several directions. A metal's expansion is an estimate, corrected by the finer mesh's stress and a guessed stiffness, and can differ by 0.05 Å from its relaxed structure's. Any checks and tests that are quoted were made in another program, our DFT code, on like cells. On six nonmagnetic solutes in metals, the two programs' segregation energies differed on average by 0.005 eV (6%) in r²SCAN, and 0.006 (9%) in PBEsol and RPBE.", "segregation_energy_on_the_site_nearest_the_fault's_middle_eV": {"r2SCAN": -0.07, "PBEsol": -0.063, "RPBE": -0.063}, "agreement": "The methods agree on the sign. They span 0.007, or 11% of their mean size.", "sites": [{"height_ang": -1.17, "segregation_energy_eV": {"r2SCAN": -0.07, "PBEsol": -0.063, "RPBE": -0.063}, "r2SCAN": {"without_the_guest": {"stacking": "hexagonal", "neighbours_ang": "6 Al at 2.821, 3 Al at 2.832, 3 Al at 2.846"}, "neighbours_ang": "3 Al at 2.825, 6 Al at 2.837, 3 Al at 2.881", "move_off_the_site_ang": 0.03, "bader_charge_e": -1.3, "segregation_on_the_coarser_mesh_eV": -0.058}}, {"height_ang": -3.48, "segregation_energy_eV": {"r2SCAN": -0.002, "PBEsol": -0.006, "RPBE": -0.006}, "r2SCAN": {"without_the_guest": {"stacking": "cubic", "neighbours_ang": "3 Al at 2.816, 6 Al at 2.821, 3 Al at 2.832"}, "neighbours_ang": "3 Al at 2.813, 6 Al at 2.838, 3 Al at 2.872", "move_off_the_site_ang": 0.03, "bader_charge_e": -1.3, "segregation_on_the_coarser_mesh_eV": 0.014}}, {"height_ang": -5.78, "segregation_energy_eV": {"r2SCAN": -0.019}, "r2SCAN": {"without_the_guest": {"stacking": "cubic", "neighbours_ang": "3 Al at 2.816, 9 Al at 2.821"}, "neighbours_ang": "3 Al at 2.830, 6 Al at 2.837, 3 Al at 2.855", "move_off_the_site_ang": 0.02, "bader_charge_e": -1.3, "segregation_on_the_coarser_mesh_eV": -0.009}}, {"height_ang": -10.39, "segregation_energy_eV": {"r2SCAN": 0.003}, "r2SCAN": {"without_the_guest": {"stacking": "cubic", "neighbours_ang": "12 Al at 2.822"}, "neighbours_ang": "12 Al at 2.840", "move_off_the_site_ang": 0.0, "bader_charge_e": -1.3, "segregation_on_the_coarser_mesh_eV": 0.009}}, {"height_ang": -12.69, "role": "the reference", "stands_at_eV": 0.0, "r2SCAN": {"without_the_guest": {"stacking": "cubic", "neighbours_ang": "12 Al at 2.822"}, "neighbours_ang": "12 Al at 2.840", "move_off_the_site_ang": 0.0, "bader_charge_e": -1.3}}], "change_in_the_fault's_energy_for_each_percent_of_those_sites_mJ_per_m2": {"about": "It's an estimate for dilute guests spread at random, with no segregation. One part sums the energies on the 6 atomic planes of Al nearest the fault, and is uncertain by about 0.7, from the reference alone. The other is from the clean fault's energies in our DFT code under biaxial strains of ±2%, as each per cent changes the lattice by +0.036%, taken as alike along all axes.", "r2SCAN": -4.3, "its_parts": {"from_the_sites": -4.2, "from_the_lattice": 0.0}}, "relaxation_volume_at_the_reference_from_the_cell's_pressure_r2SCAN_ang3": 1.7, "clean_fault_r2SCAN": {"energy_mJ_per_m2": 161, "expansion_along_the_normal_ang": 0.05, "volume_for_each_site_ang3": 15.9}, "perfect_crystal_r2SCAN": {"space_group": "Fm-3m (225)", "unstrained_cell_to_which_the_indices_refer": {"a_ang": 3.989, "b_ang": 3.989, "c_ang": 3.989, "alpha": 90.0, "beta": 90.0, "gamma": 90.0}, "bulk_modulus_at_fixed_shape_and_sites_GPa": 93}, "structures_r2SCAN": {"about": "The atoms are those nearest the guest, in Å from it, with z along the fault's normal.", "cell_ang": [[8.462, -4.885, 0.0], [0.0, 9.771, 0.0], [0.0, 0.0, 25.387]], "at_a_height_of_-1.17_ang": ["Ge 0.000 0.000 0.000", "Al 1.425 0.822 -2.297", "Al 0.000 -1.645 -2.297", "Al -1.425 0.822 -2.297", "Al 1.423 2.454 0.038", "Al 2.837 0.005 0.038", "Al -1.414 -2.459 0.038", "Al 1.414 -2.459 0.038", "Al -2.837 0.005 0.038", "Al -1.423 2.454 0.038", "Al 1.416 0.818 2.372", "Al 0.000 -1.635 2.372", "Al -1.416 0.818 2.372", "Al -2.814 -1.625 -2.276", "Al 2.814 -1.625 -2.276", "Al 0.000 3.250 -2.276", "Al -2.812 -1.623 2.362", "Al 2.812 -1.623 2.362", "Al 0.000 3.247 2.362", "Al 0.000 0.000 4.673", "Al -1.409 -0.814 -4.583", "Al 0.000 1.627 -4.583", "Al 1.409 -0.814 -4.583", "Al -4.226 -2.440 0.040", "Al 1.408 -4.080 -2.278", "Al 0.000 4.880 0.040", "Al -2.829 3.260 -2.278", "Al 4.226 -2.440 0.040", "Al 1.408 -4.079 2.368", "Al -2.828 3.259 2.368"], "at_the_reference": ["Ge 0.000 0.000 0.000", "Al 1.419 2.458 0.000", "Al 2.838 0.000 0.000", "Al -1.419 -2.458 0.000", "Al 1.419 -2.458 0.000", "Al -2.838 0.000 0.000", "Al -1.419 2.458 0.000", "Al 1.419 0.819 -2.321", "Al -1.419 -0.819 2.321", "Al 1.419 -0.819 2.321", "Al 0.000 -1.638 -2.321", "Al 0.000 1.638 2.321", "Al -1.419 0.819 -2.321", "Al 2.814 1.625 2.303", "Al -2.814 -1.625 -2.303", "Al 0.000 -3.250 2.303", "Al 2.814 -1.625 -2.303", "Al -2.814 1.625 2.303", "Al 0.000 3.250 -2.303", "Al -4.231 -2.443 0.000", "Al 0.000 -4.885 0.000", "Al -4.231 2.443 0.000", "Al 2.825 -3.259 2.306", "Al 1.409 -4.076 -2.306", "Al -1.409 4.076 2.306", "Al -2.825 3.259 -2.306", "Al 1.408 0.813 4.615", "Al -1.408 -0.813 -4.615", "Al 0.000 -1.626 4.615", "Al 1.408 -0.813 -4.615"]}, "run_times": ["r²SCAN relaxation of the perfect crystal, in VASP (1 atoms): 258 s on 16 vCPUs (AMD EPYC).", "r²SCAN relaxation of a fault, with single points of it and of the perfect crystal, in VASP (11 atoms): 968 s on 32 vCPUs (AMD EPYC).", "a search of a guest's sites and forms on the learned potential PET-MAD (132 atoms): 53 s on 16 vCPUs (AMD EPYC).", "r²SCAN runs of the wide cell without a guest, in VASP, 2 runs (132 atoms): 4,060 to 4,176 s each on 32 vCPUs (AMD EPYC).", "r²SCAN relaxation and single point of a guest at one site, in VASP, 5 runs (132 atoms): 4,440 to 7,568 s each on 32 vCPUs (AMD EPYC).", "PBEsol search for the perfect crystal's volume, in VASP (1 atoms): 50 s on 16 vCPUs (AMD EPYC).", "PBEsol single points on r²SCAN's structures, in VASP, 3 runs (132 atoms): 1,473 to 2,696 s each on 32 vCPUs (AMD EPYC, Intel Xeon).", "RPBE search for the perfect crystal's volume, in VASP (1 atoms): 55 s on 16 vCPUs (AMD EPYC).", "RPBE single points on r²SCAN's structures, in VASP, 3 runs (132 atoms): 1,568 to 2,045 s each on 32 vCPUs (AMD EPYC, Intel Xeon)."]}